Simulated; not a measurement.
{"material": "amorphous SiO₂/largely crystalline HfO₂ with an oxide layer of 50% La and 50% Mg", "family": "dipole layers between amorphous silica and largely crystalline hafnia", "design": {"dopant": "La", "codopant": "Mg", "share": 50}, "added_cations_1e14_per_cm2": {"La": 3.63, "Mg": 3.63}, "method": "Learned potentials made this structure. NEP89 quenched the two films, and PET-MAD relaxed them, and then, with every mass set to 25 u, melted the middle of the stack at 5000 K, held it at 3200 K for 4.5 ps, cooled it to 1400 K in 9 ps and then to 100 K, and relaxed it. r²SCAN at 500 eV (PAW, Γ point, dipole correction) then relaxed it for up to 12 steps, towards 0.12 eV/Å. Atoms tagged 0 stayed where the potentials put them, and those tagged 2 moved as one body. The undoped stacks' and crystalline oxides' values were calculated beforehand in the DFT code, with the same PAW files. A threshold shift is the vacuum step of a blank, which is the same stack with a layer of HfO₂, less this stack's.", "check_against_measurements": "This method missed its check: for six elements, differences between mean shifts were 0.32 V off, where 0.25 was allowed and predicting no change gives 0.44. That supports a large change's direction, and not its size. The other quantities are unchecked.", "limits": "There is no silicon channel, gate metal or fixed charge, and the layer was put at the interface by hand. The potentials have no explicit long-range electrostatics. PET-MAD's energies favour large dipoles more than r²SCAN's do, so it probably exaggerates differences between layers. The slab's free faces can set its gap. The melt's height is fixed by an assumed volume for each oxide, which the added thickness mostly repeats.", "note": "This is one small glass. Its step scatters from glass to glass by 0.6 to 1.2 V, depending on the layer, so only the mean of many is a prediction. A state's shares are as the DFT code divides it among the atoms, and another division would give other shares.", "zero_of_the_shifts": "The blank only adds HfO₂ to HfO₂, which should shift nothing, yet its vacuum step lies 0.26 ± 0.05 V from that of the stack with no layer, for an unknown cause. So the zero of these shifts is unsure by about that much, and those from the blank were mostly more negative than the measured ones.", "threshold_shift_of_all_cells_V": {"mean": -0.512, "standard_error": 0.077, "cells": 128, "mean_from_the_stack_with_no_layer": -0.247}, "r2SCAN": {"vacuum_step_hafnia_less_silica_eV": 0.715, "slab_gap_eV": 3.081, "highest_filled_state_shares": {"O": 0.96, "Si": 0.0, "Hf": 0.04, "Mg": 0.0, "La": 0.0}, "lowest_empty_state_shares": {"O": 0.66, "Si": 0.28, "Hf": 0.0, "Mg": 0.0, "La": 0.05}, "threshold_shift_V": -2.13, "largest_force_left_eV_per_angstrom": 0.114, "dopants": {"La": {"effective_coordination_number": 4.72, "oxygen_bond_angstrom": 2.352, "share_of_its_oxygens_on_Si": 0.26, "share_of_its_oxygens_on_Hf": 0.79}, "Mg": {"effective_coordination_number": 4.55, "oxygen_bond_angstrom": 2.022, "share_of_its_oxygens_on_Si": 0.41, "share_of_its_oxygens_on_Hf": 0.76}}, "Si_O_Si_bridges": 43, "oxygens_on_one_Si": 10, "O_O_bonds": 0}, "structure_from_the_learned_potentials": {"cell_angstrom": [10.5, 10.5, 29.0], "elements": "O O O O O Si Si O Si Si Si O Si Si O O O Si O Si Si O O Si Si Si O O O O O Si O O O O O O O O Si O O O Si O O O O O O O O Si O O O Si Si O Si Si Si O Si O Si O O O O O Hf O O O Hf O Hf O O O O O O O Hf O O O Hf Hf O O O O Hf O O O O O O Hf Hf O Hf O Hf O O Hf O O Hf Hf O O Hf O Hf O Hf O Hf O Hf O O Hf O Hf O O Hf O O O O O O O Hf Hf Mg La La O O Mg La O O La O Mg O O O O O Mg", "tags": "101011000000111100101101001100010011001110100001010111001011010010110110211222221212112212212221212111111112222111222112211211122212121221211211111111111111111111", "positions_angstrom": [[9.698, 7.852, 11.311], [6.463, 9.793, 5.396], [8.328, 6.021, 12.451], [7.145, 3.904, 5.777], [6.996, 3.969, 12.067], [9.485, 0.706, 9.217], [5.062, 9.721, 6.234], [4.737, 3.018, 6.32], [2.286, 0.317, 6.314], [1.471, 7.931, 7.583], [6.609, 5.971, 8.669], [3.157, 4.156, 8.05], [1.779, 5.889, 13.84], [9.479, 7.176, 12.806], [1.065, 7.997, 9.138], [1.715, 4.315, 14.143], [5.326, 6.929, 8.295], [5.747, 4.28, 6.512], [4.145, 7.956, 10.987], [3.699, 2.698, 7.51], [0.386, 8.59, 10.481], [7.077, 5.428, 15.645], [3.79, 0.089, 5.678], [6.684, 2.328, 12.238], [8.681, 3.822, 6.345], [6.807, 9.943, 8.664], [10.298, 10.054, 10.056], [2.949, 6.27, 12.682], [4.597, 8.189, 6.125], [6.177, 4.528, 8.063], [0.676, 4.201, 8.689], [4.117, 1.841, 10.254], [8.748, 3.639, 7.965], [8.982, 10.395, 5.457], [0.372, 6.473, 13.305], [6.854, 5.847, 10.266], [1.889, 9.407, 7.026], [8.011, 6.479, 7.949], [9.902, 2.133, 9.864], [7.853, 0.575, 9.248], [2.238, 4.317, 9.395], [4.516, 2.015, 8.729], [0.359, 1.274, 14.967], [9.978, 0.842, 7.673], [9.97, 1.032, 6.057], [5.452, 10.163, 7.773], [8.366, 7.775, 5.634], [2.842, 3.015, 10.426], [2.732, 6.909, 7.331], [1.666, 8.231, 11.453], [0.962, 0.732, 5.45], [5.828, 2.145, 13.618], [3.839, 0.255, 10.6], [2.793, 7.064, 11.238], [9.45, 2.54, 5.698], [2.49, 1.681, 7.187], [5.314, 9.814, 12.591], [7.912, 9.303, 5.975], [4.862, 9.485, 11.089], [6.134, 9.357, 10.042], [9.066, 6.73, 6.689], [7.896, 5.042, 11.238], [4.341, 6.862, 6.985], [4.889, 5.607, 6.08], [7.414, 4.951, 17.206], [9.337, 5.275, 6.007], [9.751, 3.603, 9.222], [5.386, 2.25, 11.171], [0.046, 7.358, 7.019], [2.492, 5.748, 10.203], [9.165, 4.527, 10.42], [7.828, 9.237, 7.609], [9.439, 9.453, 22.064], [3.888, 4.432, 17.839], [1.279, 4.693, 17.588], [0.052, 0.704, 21.784], [6.771, 7.703, 23.155], [5.619, 2.453, 23.594], [4.18, 2.452, 22.074], [2.811, 9.445, 23.536], [9.201, 9.214, 19.857], [0.367, 5.954, 23.6], [5.052, 7.673, 14.681], [5.62, 5.957, 23.594], [9.254, 6.099, 19.915], [0.908, 0.598, 17.707], [6.772, 4.204, 23.16], [2.81, 5.948, 23.548], [3.434, 0.647, 17.87], [0.053, 4.202, 21.787], [9.436, 2.454, 22.067], [2.531, 7.746, 19.53], [2.774, 0.702, 21.589], [5.3, 4.202, 21.778], [2.811, 2.444, 23.553], [4.0, 9.329, 19.944], [9.438, 5.954, 22.063], [4.943, 9.575, 16.244], [0.368, 2.451, 23.604], [3.906, 6.003, 19.991], [1.397, 5.995, 19.806], [5.987, 1.002, 18.473], [6.869, 6.071, 18.28], [2.0, 0.695, 15.849], [10.468, 6.075, 18.315], [6.66, 8.688, 18.385], [3.509, 8.014, 15.926], [5.301, 7.7, 21.769], [4.182, 5.95, 22.073], [2.777, 7.69, 21.588], [8.058, 2.457, 23.532], [7.964, 7.622, 19.476], [8.253, 2.404, 15.612], [5.536, 1.656, 16.04], [1.52, 7.699, 23.173], [1.518, 4.198, 23.18], [8.027, 4.203, 21.575], [3.906, 7.633, 17.858], [5.411, 0.181, 14.493], [8.027, 0.708, 21.575], [6.768, 0.704, 23.157], [9.146, 7.618, 17.748], [2.21, 0.931, 19.492], [8.058, 9.454, 23.525], [7.583, 1.209, 17.134], [3.816, 2.496, 19.728], [10.358, 9.401, 18.241], [2.775, 4.191, 21.596], [0.368, 9.451, 23.601], [4.184, 9.45, 22.066], [8.808, 1.988, 18.363], [1.52, 0.7, 23.175], [7.335, 10.39, 14.916], [0.055, 7.704, 21.779], [4.58, 2.441, 17.668], [5.62, 9.453, 23.587], [8.059, 5.957, 23.527], [1.416, 9.543, 19.715], [8.029, 7.701, 21.572], [2.41, 6.41, 15.259], [8.843, 10.105, 17.016], [5.298, 0.704, 21.772], [2.501, 4.289, 19.455], [5.031, 9.774, 18.303], [2.714, 4.558, 16.166], [10.353, 2.792, 17.052], [3.374, 2.834, 13.515], [2.863, 2.585, 16.241], [2.06, 9.231, 15.687], [6.411, 3.284, 15.28], [5.793, 5.992, 13.634], [4.662, 4.353, 14.621], [9.028, 4.83, 17.374], [7.655, 8.321, 15.951], [3.4, 0.744, 14.293], [8.872, 1.126, 14.208], [1.239, 2.668, 19.438], [8.825, 8.024, 13.965], [8.033, 1.535, 12.384], [1.124, 7.754, 17.96], [6.487, 3.599, 17.382], [4.963, 5.975, 18.429]]}, "structure_after_r2SCAN": {"cell_angstrom": [10.5, 10.5, 29.0], "elements": "O O O O O Si Si O Si Si Si O Si Si O O O Si O Si Si O O Si Si Si O O O O O Si O O O O O O O O Si O O O Si O O O O O O O O Si O O O Si Si O Si Si Si O Si O Si O O O O O Hf O O O Hf O Hf O O O O O O O Hf O O O Hf Hf O O O O Hf O O O O O O Hf Hf O Hf O Hf O O Hf O O Hf Hf O O Hf O Hf O Hf O Hf O Hf O O Hf O Hf O O Hf O O O O O O O Hf Hf Mg La La O O Mg La O O La O Mg O O O O O Mg", "tags": "101011000000111100101101001100010011001110100001010111001011010010110110211222221212112212212221212111111112222111222112211211122212121221211211111111111111111111", "positions_angstrom": [[9.568, 7.946, 11.205], [6.463, 9.793, 5.396], [8.251, 6.082, 12.416], [7.145, 3.904, 5.777], [6.902, 4.014, 11.99], [9.458, 0.756, 9.214], [5.062, 9.721, 6.234], [4.737, 3.018, 6.32], [2.286, 0.317, 6.314], [1.471, 7.931, 7.583], [6.609, 5.971, 8.669], [3.157, 4.156, 8.05], [1.555, 6.062, 13.732], [9.277, 7.345, 12.73], [1.033, 8.029, 9.121], [1.388, 4.497, 13.99], [5.326, 6.929, 8.295], [5.747, 4.28, 6.512], [4.057, 7.977, 10.872], [3.699, 2.698, 7.51], [0.313, 8.644, 10.444], [6.755, 5.626, 15.435], [3.79, 0.089, 5.678], [6.541, 2.391, 12.177], [8.681, 3.822, 6.345], [6.807, 9.943, 8.664], [10.289, 10.12, 10.023], [2.771, 6.354, 12.603], [4.597, 8.189, 6.125], [6.177, 4.528, 8.063], [0.676, 4.201, 8.689], [4.035, 1.834, 10.221], [8.748, 3.639, 7.965], [8.982, 10.395, 5.457], [0.196, 6.737, 13.23], [6.825, 5.896, 10.253], [1.889, 9.407, 7.026], [8.011, 6.479, 7.949], [9.877, 2.174, 9.866], [7.83, 0.606, 9.208], [2.219, 4.328, 9.376], [4.516, 2.015, 8.729], [0.022, 1.469, 14.802], [9.978, 0.842, 7.673], [9.97, 1.032, 6.057], [5.452, 10.163, 7.773], [8.366, 7.775, 5.634], [2.772, 3.023, 10.385], [2.732, 6.909, 7.331], [1.588, 8.31, 11.406], [0.962, 0.732, 5.45], [5.604, 2.27, 13.492], [3.731, 0.246, 10.468], [2.691, 7.126, 11.158], [9.45, 2.54, 5.698], [2.49, 1.681, 7.187], [5.107, 9.863, 12.51], [7.912, 9.303, 5.975], [4.759, 9.512, 11.007], [6.097, 9.374, 10.026], [9.066, 6.73, 6.689], [7.849, 5.078, 11.236], [4.341, 6.862, 6.985], [4.889, 5.607, 6.08], [6.989, 5.179, 17.015], [9.337, 5.275, 6.007], [9.738, 3.645, 9.234], [5.308, 2.266, 11.076], [0.046, 7.358, 7.019], [2.443, 5.777, 10.143], [9.128, 4.584, 10.402], [7.828, 9.237, 7.609], [8.85, 9.721, 21.842], [3.456, 4.662, 17.646], [0.825, 4.925, 17.38], [-0.537, 0.971, 21.562], [6.182, 7.971, 22.933], [5.03, 2.721, 23.372], [3.591, 2.719, 21.852], [2.222, 9.712, 23.314], [8.679, 9.471, 19.637], [-0.222, 6.221, 23.378], [4.798, 7.789, 14.609], [5.031, 6.224, 23.372], [8.732, 6.35, 19.687], [0.497, 0.793, 17.467], [6.182, 4.472, 22.938], [2.221, 6.216, 23.326], [2.994, 0.87, 17.626], [-0.536, 4.469, 21.565], [8.847, 2.721, 21.845], [2.022, 7.989, 19.316], [2.185, 0.969, 21.367], [4.711, 4.469, 21.556], [2.222, 2.712, 23.331], [3.446, 9.627, 19.721], [8.849, 6.221, 21.841], [4.562, 9.8, 16.064], [-0.222, 2.718, 23.382], [3.376, 6.267, 19.763], [0.882, 6.231, 19.596], [5.515, 1.253, 18.341], [6.396, 6.339, 18.014], [1.656, 0.869, 15.663], [9.987, 6.31, 18.116], [6.201, 8.956, 18.174], [3.191, 8.23, 15.745], [4.712, 7.967, 21.547], [3.593, 6.217, 21.852], [2.188, 7.957, 21.366], [7.469, 2.725, 23.31], [7.476, 7.88, 19.278], [7.882, 2.554, 15.502], [5.154, 1.859, 15.89], [0.93, 7.966, 22.951], [0.929, 4.466, 22.958], [7.438, 4.471, 21.353], [3.468, 7.909, 17.685], [5.075, 0.383, 14.373], [7.438, 0.975, 21.353], [6.179, 0.972, 22.935], [8.69, 7.868, 17.543], [1.739, 1.146, 19.264], [7.469, 9.722, 23.303], [7.168, 1.46, 17.084], [3.311, 2.734, 19.506], [9.889, 9.632, 18.056], [2.186, 4.459, 21.374], [-0.221, 9.719, 23.379], [3.595, 9.717, 21.844], [8.4, 2.252, 18.268], [0.931, 0.967, 22.953], [6.979, 10.53, 14.705], [-0.534, 7.972, 21.557], [4.149, 2.681, 17.486], [5.031, 9.721, 23.365], [7.47, 6.225, 23.305], [0.888, 9.786, 19.521], [7.44, 7.969, 21.35], [2.153, 6.573, 15.146], [8.407, 10.373, 16.842], [4.709, 0.971, 21.55], [2.002, 4.526, 19.242], [4.569, 10.024, 18.134], [2.27, 4.746, 16.026], [9.952, 2.99, 16.871], [3.065, 3.028, 13.37], [2.497, 2.794, 16.004], [1.746, 9.417, 15.384], [6.077, 3.451, 15.118], [5.575, 6.183, 13.454], [4.425, 4.522, 14.348], [8.592, 5.04, 17.205], [7.226, 8.527, 15.781], [3.074, 0.941, 14.074], [8.577, 1.211, 14.164], [0.768, 2.888, 19.177], [8.534, 8.215, 13.802], [7.871, 1.577, 12.295], [0.659, 7.994, 17.738], [6.071, 3.829, 17.192], [4.491, 6.221, 18.242]]}, "run_times": ["melt and quench of 2 cells with the learned potential PET-MAD, 64 runs (162 atoms): 2,331 to 4,431 s each on 4 vCPUs (AMD EPYC, Intel Xeon).", "r²SCAN relaxation, 128 runs (162 atoms): 132 to 919 s each on 16 vCPUs (AMD EPYC, Intel Xeon).", "HSE06 single point, 4 runs (162 atoms): 407 to 680 s each on 16 vCPUs (AMD EPYC, Intel Xeon)."]}